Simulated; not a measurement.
{"formula": "Ba4OI6", "space_group": "P6_3mc", "property": "refractive index and optical absorption", "method": {"name": "r²SCAN+rVV10 by independent particles, moved to HSE06's gap, without excitons, local fields, phonons or spin–orbit coupling", "program": "dft", "known_error": "In our tests on 54 crystals with direct gaps over 1.2 eV, it missed the refractive index measured below the gap by 3% on average, while Abbe numbers were about a quarter too high, and absorption near the edge was often only half the measured."}, "notes": ["If p, d or f levels of I form a band edge, spin–orbit coupling mixes them, which can brighten a weak or forbidden transition, though not one that parity forbids.", "Coordinates of k are in the reciprocal axes of the conventional cell.", "The remaining notes are on the crystal's structure and ground state.", "The gap of a halide in r²SCAN+rVV10 is typically 25 to 35% too narrow, by our tests.", "With spin–orbit coupling a gap in r²SCAN+rVV10 is usually too narrow, so it needn't be nearer the real one than the gap without."], "caution": "Some of these results are doubtful; see the notes after them.", "structure": {"cell": {"a": 10.879, "c": 8.428}, "sites": [["Ba", "2b", "1/3", "2/3", 0], ["Ba", "6c", 0.2041, 0.7959, 0.393], ["O", "2b", "1/3", "2/3", 0.2989], ["I", "6c", 0.1363, 0.8637, 0.0083], ["I", "6c", 0.4679, 0.5321, 0.6966]], "relaxed_in": "r²SCAN+rVV10", "starting_structure": "a measured one from the Crystallography Open Database"}, "values": {"refractive_index_at_long_wavelengths": 1.99, "electronic_permittivity": 3.95, "refractive_index_at_589_nm": 2.04, "refractive_index_at_589_nm_by_polarisation": {"across c": 2.04, "along c": 2.05}, "birefringence_at_long_wavelengths": 0.008, "birefringence_at_589_nm": 0.009, "abbe_number": 25, "onset_of_direct_absorption_at_1_per_μm_eV": 5.09, "onset_above_band_gap_eV": 0.1, "onset_of_direct_absorption_at_10_per_μm_eV": 5.42, "direct_absorption_at_589_nm_per_μm": 0, "efficiency_of_an_ideal_solar_cell_0.5_μm_thick_by_direct_absorption_percent": 0.0}, "ground_state": {"method": "r²SCAN+rVV10", "program": "dft", "energy_above_hull_meV_per_atom": 0, "magnetic_order": "none"}, "notes_on_the_results": {"notes": ["Every transition is moved up by 0.56 eV, which makes the least direct gap 5.01 eV, as in HSE06. That is also its band gap, to within 0.02 eV.", "The transition across r²SCAN+rVV10's least direct gap, at a point near k = (0.5, 0, 0.13), is forbidden or nearly so: its Kane energy 2|p|²/m is under 0.01 eV. The first transition at that point whose mean Kane energy is 1 eV or more lies 0.51 eV higher.", "The polarisations' onsets lie close together: their spread, from where one reaches 1 per μm to where all do, is 0.07 eV.", "Up to 12 eV, the mean ε₂, smoothed by 0.1 eV, has a peak of 8.4 at 6.3 eV.", "Spin–orbit coupling, which is left out, narrows the least direct gap by 0.26 eV, and may move the onsets by as much.", "The onsets share the error of HSE06's gap. In our tests on crystals other than halides to which it gave 4 to 6 eV, HSE06 missed 14 measured band gaps by 0.4 eV on average, nearly always too narrow, and 28 edges of absorption by as much, either way.", "The remaining notes are on the crystal's structure and ground state.", "The ground state's band edges weren't searched for again with spin–orbit coupling, so its gap with that may be too wide."]}, "run_times": {"this_property": ["HSE06 single point with band energies (22 atoms, 12 k-points, bands at 5 k-points): 62 s on 32 vCPUs (AMD EPYC).", "r²SCAN+rVV10 single point with independent-particle optics (22 atoms, 36 k-points, 332 bands, k·p interpolation between the k-points): 4.5 min on 4 vCPUs (AMD EPYC).", "r²SCAN+rVV10 single point with independent-particle optics (22 atoms, 36 k-points, 1 k-point for the optics, 106 empty bands): 3.2 min on 4 vCPUs (AMD EPYC).", "Together these used 64 vCPU-minutes."]}}